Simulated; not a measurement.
{"formula": "Li3Co3FeO8", "space_group": "C2/m", "property": "electric field gradients and quadrupole couplings", "method": {"name": "r²SCAN+U (U = 2.3 eV on Co and 2.5 eV on Fe)", "program": "dft", "known_error": "In our tests on 74 crystals, none a known magnet or with a U, 83 quadrupole couplings lay typically 10% from the measured ones, but small ones can be far off, and in four salts with nearly degenerate d orbitals Fe's Mössbauer splittings were mostly 1.6 to 3 times too large."}, "notes": ["The gradients are for atoms at rest. Vzz is the tensor's principal value of largest size. A coupling is the size of eQVzz/h, for the isotope's tabulated quadrupole moment Q (Stone, IAEA, INDC(NDS)-0833, 2021). A site's number counts its element's sites in the structure's order.", "The gradients are those of the magnetic state, whose order, uneven filling of the orbitals or slight distortion can give a site a gradient or an asymmetry that the structure's symmetry forbids. Where it makes a site's atoms differ, the largest is given. An NQR line leaves out the hyperfine field of that order, which would split it.", "The remaining notes are on the crystal's structure and ground state.", "In our tests on oxides, the gap in r²SCAN with a U missed measured ones by 0.5 eV on average, and was about as often too wide as too narrow.", "r²SCAN+U can choose the wrong magnetic order, or give one to a crystal that really has none."], "caution": "Some of these results are doubtful; see the notes after them.", "structure": {"cell": {"a": 9.741, "b": 5.564, "c": 5.699, "beta": 123.72}, "sites": [["Li", "2a", 0, 0, 0], ["Li", "4e", 0.25, 0.25, 0], ["Co", "2c", 0, 0, 0.5], ["Co", "4f", 0.25, 0.25, 0.5], ["Fe", "2d", 0, 0.5, 0.5], ["O", "4i", 0.2328, 0, 0.7118], ["O", "4i", 0.2632, 0, 0.2818], ["O", "8j", 0.013, 0.2517, 0.2877]], "relaxed_in": "r²SCAN+U (U = 2.3 eV on Co and 2.5 eV on Fe)", "starting_structure": "a calculated one from the Materials Project"}, "values": {"sites": {"Li1": {"Vzz_1e21_V_per_m2": -0.088, "asymmetry": 0.43, "isotope": "7Li", "quadrupole_coupling_size_MHz": 0.085, "highest_NQR_line_MHz": 0.044}, "Li2": {"Vzz_1e21_V_per_m2": -0.096, "asymmetry": 0.1, "isotope": "7Li", "quadrupole_coupling_size_MHz": 0.092, "highest_NQR_line_MHz": 0.046}, "Co1": {"Vzz_1e21_V_per_m2": -3.31, "asymmetry": 0.63, "Vzz_axis": "towards a neighbouring O", "isotope": "59Co", "quadrupole_coupling_size_MHz": 33.6, "highest_NQR_line_MHz": 6.89}, "Co2": {"Vzz_1e21_V_per_m2": -3.31, "asymmetry": 0.32, "Vzz_axis": "towards a neighbouring O", "isotope": "59Co", "quadrupole_coupling_size_MHz": 33.6, "highest_NQR_line_MHz": 7.12}, "Fe": {"Vzz_1e21_V_per_m2": 17.6, "asymmetry": 0.27}, "O1": {"Vzz_1e21_V_per_m2": -3.13, "asymmetry": 0.03, "isotope": "17O", "quadrupole_coupling_size_MHz": 1.94, "highest_NQR_line_MHz": 0.582}, "O2": {"Vzz_1e21_V_per_m2": 2.56, "asymmetry": 0.5, "isotope": "17O", "quadrupole_coupling_size_MHz": 1.58, "highest_NQR_line_MHz": 0.455}, "O3": {"Vzz_1e21_V_per_m2": -3.62, "asymmetry": 0.85, "isotope": "17O", "quadrupole_coupling_size_MHz": 2.24, "highest_NQR_line_MHz": 0.607}}}, "ground_state": {"method": "r²SCAN+U", "program": "dft", "energy_above_hull_meV_per_atom": 65, "magnetic_order": "antiferromagnetic"}, "notes_on_the_results": {"notes": ["By Löwdin's projections, Co1's d orbitals hold 7.32 electrons, and dxy + dx²−y² − (dxz + dyz)/2 − dz² is −0.05, with z along the axis of Vzz; Co2's d orbitals hold 7.28 electrons, and dxy + dx²−y² − (dxz + dyz)/2 − dz² is −0.05, with z along the axis of Vzz. These counts move charge from anions to cations, so they compare only between sites with like neighbours, and to about 0.03 electron. A positive imbalance makes Vzz more positive, but uneven p orbitals, which aren't counted, often outweigh it.", "Where the asymmetry is near 1, Vzz's sign and axis say little.", "The remaining notes are on the crystal's structure and ground state.", "Another structure of this formula, one from the Materials Project in space group R-3m, lies 12 meV per atom below the crystal.", "The electrons with a U may settle in several states, and this is the lowest that a search found in this cell."]}, "run_times": {"this_property": ["r²SCAN+U single point with electric field gradients (30 atoms, 192 k-points, spin-polarised): 3.8 min on 16 vCPUs (Intel Xeon).", "r²SCAN+U single point (30 atoms, 192 k-points, spin-polarised): 4.8 min on 16 vCPUs (Intel Xeon).", "Together these used 2.3 vCPU-hours."]}}